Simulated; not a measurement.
{"formula": "GdFe2", "space_group": "Fd-3m", "property": "relaxed structure and ground state", "method": {"name": "PBE0", "program": "dft", "in_general": "The crystal is relaxed with density functional theory in a plane-wave PAW code, using PBE0, a hybrid functional with a quarter of exact exchange, with spin. DFT starts from a learned potential's guess (PET-MAD or PET-OMat) where that lies near the starting structure, and from the starting structure too where the guess goes far. A few collinear magnetic orders are tried wherever a moment survives, and the relaxation keeps the starting symmetry unless such an order lowers it. All this is at 0 K, for perfectly ordered crystals, without zero-point energy, spin–orbit coupling, a Hubbard U or long-range dispersion forces. Here r²SCAN relaxes each crystal first and searches its magnetic orders. PBE0 then relaxes it again on a coarser k-mesh, and its energy is corrected to the usual mesh by the change that r²SCAN shows between the two. In HSE06, where we tested it, that leaves an error of about 2 meV per atom in an insulator, and up to 20 in a metal. Where both functionals give a crystal no moments and a gap of over 0.15 eV, and r²SCAN shows that the coarser mesh displaces its structure, that is corrected in the same way.", "caveats": ["In a magnetic alloy or element, PBE0 has several states of the d orbitals, and one of lower symmetry may lie below this one. In our tests in HSE06 one did in four of eight such metals, by 0.04 to 0.21 eV per atom. Opposed spins can themselves lower the symmetry and reach such a state, so the difference between the two orders may be off by as much."]}, "notes": ["In a magnetic alloy or element, PBE0 has several states of the d orbitals, and one of lower symmetry may lie below this one. In our tests in HSE06 one did in four of eight such metals, by 0.04 to 0.21 eV per atom. Opposed spins can themselves lower the symmetry and reach such a state, so the difference between the two orders may be off by as much.", "PBE0 began from r²SCAN's result, and ran on a coarser k-mesh. Its energy is corrected to the usual mesh by the change that r²SCAN shows between the two, which in a metal leaves it uncertain by 5 to 20 meV per atom."], "values": {"volume_Å3_per_atom": 17.79, "density_g_per_cm3": 8.37, "formation_energy_eV_per_atom": 0.093, "band_gap_eV": 0.0, "magnetic_order": "ferrimagnetic", "net_spin_moment_μB_per_formula_unit": 3.19, "largest_atomic_spin_moment_μB": 7.79}, "structure": {"origin_choice": 2, "cell": {"a": 7.531}, "sites": [["Gd", "8a", 0.125, 0.125, 0.125], ["Fe", "16d", 0.5, 0.5, 0.5]], "relaxed_in": "PBE0", "starting_structure": "a calculated one from the Materials Project", "before_relaxation": {"space_group": "Fd-3m", "origin_choice": 2, "cell": {"a": 7.38}, "sites": [["Gd", "8a", 0.125, 0.125, 0.125], ["Fe", "16d", 0.5, 0.5, 0.5]]}}, "notes_on_the_results": {"notes": ["Relaxed GdFe₂: space group Fd-3m, 6 atoms in the primitive cell, 17.79 Å³ per atom, 8.37 g/cm³", "Neighbours: Gd has 12 Fe at 3.12 Å and 4 Gd at 3.26 Å. Fe has 6 Fe at 2.66 Å and 6 Gd at 3.12 Å [icosahedron].", "Formation energy: 0.093 eV per atom, from ferromagnetic hcp Gd (space group P6_3/mmc) and ferromagnetic bcc Fe (space group Im-3m).", "Magnetism: ferrimagnetic, with a net moment of 3.19 μB per formula unit (μ₀M = 0.697 T). Spins are parallel out to 2.66 Å, and opposed in all of the Fe–Gd pairs at 3.12 Å and in none of the Gd–Gd pairs at 3.26 Å. The moments within atomic spheres, whose radii are about 0.4 of each atom's shortest bond and so grow with it, are Gd 7.79, Fe −2.99 μB. r²SCAN searched the magnetic orders from 11 collinear starts, and its best with opposed spins was then relaxed in PBE0, as were parallel spins. In PBE0 it lies 235 meV per Gd or Fe atom below them, give or take 20 on these k-meshes. In r²SCAN itself, the best order with opposed spins lies 206 meV per Gd or Fe atom below parallel spins.", "r²SCAN had relaxed the crystal to 16.77 Å³ per atom.", "Band gap (PBE0): none, so it is a metal."]}, "run_times": {"this_calculation": ["r²SCAN single point, 20 runs (spin-polarised): from 4 s (6 atoms, 5×5×5 k-mesh) to 26 s (12 atoms, 256 k-points, light settings) on 4 vCPUs (AMD EPYC), summing to 4.2 min.", "r²SCAN single point, 2 runs (12 atoms, 216 k-points, spin-polarised, light settings): 14 to 26 s each on 16 vCPUs (AMD EPYC).", "r²SCAN relaxation, 3 runs (6 atoms, spin-polarised, 5 steps): from 7 s (7×7×7 k-mesh) to 18 s (432 k-points) on 4 vCPUs (AMD EPYC), summing to 42 s.", "r²SCAN relaxation (12 atoms, 245 k-points, spin-polarised, 7 steps): 54 s on 16 vCPUs (AMD EPYC).", "PBE0 single point, 4 runs (6 atoms, 5×5×5 k-mesh, spin-polarised): 63 s to 3.0 min each on 16 vCPUs (AMD EPYC), summing to 6.3 min.", "PBEsol+U single point, 4 runs (6 atoms, 3×3×3 k-mesh, spin-polarised): 3 to 4 s each on 4 vCPUs (AMD EPYC), summing to 15 s.", "PBEsol+U search for the lowest filling of the orbitals, 2 runs (6 atoms, 3×3×3 k-mesh, spin-polarised, light settings): 4 to 5 s each on 4 vCPUs (AMD EPYC).", "PBE0 relaxation, 2 runs (6 atoms, 5×5×5 k-mesh, spin-polarised, 4 steps): 3.4 to 4.4 min each on 16 vCPUs.", "Together these used 4.5 vCPU-hours."]}}